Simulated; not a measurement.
{"formula": "Ba2Sr6MnTi7O22", "space_group": "Cmm2", "property": "refractive index and optical absorption", "method": {"name": "r²SCAN+U by independent particles, moved to HSE06's gap, without excitons, local fields, phonons or spin–orbit coupling", "program": "dft", "known_error": "We have no test on magnets, and in our tests on 54 other crystals with direct gaps over 1.2 eV, it missed the refractive index measured below the gap by 3% on average."}, "notes": ["The onsets share the error of HSE06's gap. In our tests on 44 magnetic insulators of 3d metals, HSE06 missed the measured gap, mostly an edge of absorption, by 0.7 eV on average, and was usually too wide.", "The remaining notes are on the crystal's structure and ground state.", "In our tests on oxides, the gap in r²SCAN with a U missed measured ones by 0.5 eV on average, and was about as often too wide as too narrow.", "r²SCAN+U can choose the wrong magnetic order, or give one to a crystal that really has none."], "caution": "Some of these results are doubtful; see the notes after them.", "values": {"refractive_index_at_long_wavelengths": 2.3, "electronic_permittivity": 5.29, "refractive_index_at_589_nm": 2.6, "refractive_index_at_589_nm_by_polarisation": {"along a": 2.39, "along b": 2.38, "along c": 2.98}, "birefringence_at_long_wavelengths": 0.2, "birefringence_at_589_nm": 0.598, "abbe_number": null, "onset_of_direct_absorption_at_1_per_μm_eV": 2.26, "onset_above_band_gap_eV": 1.02, "onset_of_direct_absorption_at_10_per_μm_eV": 2.4, "direct_absorption_at_589_nm_per_μm": 0.72, "efficiency_of_an_ideal_solar_cell_0.5_μm_thick_by_direct_absorption_percent": 10.2}, "structure": {"cell": {"a": 11.183, "b": 11.233, "c": 7.792}, "sites": [["Ba", "4d", 0.2477, 0, 0.0012], ["Sr", "4d", 0.2575, 0, 0.4948], ["Sr", "4e", 0, 0.2567, 0.4949], ["Sr", "4e", 0, 0.2559, 0.0043], ["Mn", "2a", 0, 0, 0.2778], ["Ti", "2a", 0, 0, 0.7297], ["Ti", "2b", 0, 0.5, 0.2492], ["Ti", "2b", 0, 0.5, 0.7473], ["Ti", "4c", 0.25, 0.25, 0.2523], ["Ti", "4c", 0.25, 0.25, 0.7459], ["O", "2b", 0, 0.5, 0.4978], ["O", "2b", 0, 0.5, 0.9968], ["O", "4c", 0.25, 0.25, 0.4996], ["O", "4c", 0.25, 0.25, 0.9926], ["O", "8f", 0.122, 0.1236, 0.7386], ["O", "8f", 0.1231, 0.3756, 0.2509], ["O", "8f", 0.1239, 0.3745, 0.7433], ["O", "8f", 0.127, 0.1304, 0.2507]], "relaxed_in": "r²SCAN+U (U = 1.7 eV on Mn and 1.4 eV on Ti)", "starting_structure": "a calculated one from the Materials Project"}, "ground_state": {"method": "r²SCAN+U", "program": "dft", "energy_above_hull_meV_per_atom": 64, "magnetic_order": "antiferromagnetic"}, "notes_on_the_results": {"notes": ["Every transition is moved up by 0.69 eV, which makes the least direct gap 1.36 eV, as in HSE06. The band gap in HSE06 is 1.24 eV, and without phonons nothing is absorbed between the two. The calculated cell, of 76 atoms, is nearly 4 copies of a smaller one, whose bands it folds together, so the least direct gap here may be an indirect gap of that smaller cell.", "The transition across r²SCAN+U's least direct gap is forbidden or nearly so: its Kane energy 2|p|²/m is under 0.01 eV. The first transition at that point whose mean Kane energy is 1 eV or more lies 2.27 eV higher.", "Direct absorption that is under 1 per μm, but can still matter in a thick piece, begins at the least direct gap of 1.36 eV.", "Some polarisation reaches 1 per μm at 2.10 eV, and at 2.26 eV all of them do, a spread of 0.16 eV. By axis, it is first reached at 2.10 eV along a, 2.10 eV along b and 2.26 eV along c. In between, the strongest absorption falls back to 1.0 per μm, at 2.23 eV.", "Up to 8 eV, the mean ε₂, smoothed by 0.1 eV, has peaks of 3.5 at 2.5 eV, 1.2 at 3.2 eV and 6.7 at 5.5 eV.", "Light of 589 nm lies above the direct gap, so the index there is the real part of a complex one, which we haven't tested and which can change fast with the wavelength. The mean index rises by 0.0132 from 656 to 486 nm, for an Abbe number of 121.4, which doesn't count, since the crystal absorbs at or near those wavelengths.", "Sunlight (AM1.5G) offers 38.1 mA/cm² above the band gap of 1.24 eV, of which a film 500 nm thick on a mirror, with no reflection at its front, absorbs 12.2 by direct transitions. With only the radiative loss of a perfect absorber with that gap, a film's efficiency would be 10.2%. That is as uncertain as the absorption near the edge.", "The shift exceeds the gap that it corrects, so the strength of the absorption near the edge is uncertain. Where that absorption is strong, the index is uncertain too, even at long wavelengths. In a magnet one shift for all transitions is crude, and those within an ion's own shell, which colour many such crystals, are missing.", "The remaining notes are on the crystal's structure and ground state.", "The lowest calculated mixture of competing phases rests on the fitted energy of Mn, with which that metal's compounds are usually off by 0.1 eV for each of its atoms, and seldom by over 0.3. Alloys and other metal-rich compounds of Mn are left out in r²SCAN+U, and one of them might lower the mixture.", "In rougher runs, whose k-points may differ, another magnetic order lies only 1.7 meV per Mn above the one that is given, and has a gap in r²SCAN+U that is about 0.5 eV narrower."]}, "run_times": {"this_property": ["HSE06 single point with band energies (76 atoms, 2×2×2 k-mesh, bands at 1 k-point, spin-polarised): 4.3 min on 32 vCPUs (Intel Xeon).", "r²SCAN+U single point with independent-particle optics (76 atoms, 48 k-points, 685 bands, k·p interpolation between the k-points, spin-polarised): 11 min on 16 vCPUs (Intel Xeon).", "r²SCAN+U single point with independent-particle optics (76 atoms, 48 k-points, 1 k-point for the optics, 255 empty bands, spin-polarised): 17 min on 16 vCPUs (Intel Xeon).", "Together these used 9.7 vCPU-hours."]}}